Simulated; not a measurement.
{"material": "amorphous SiO₂/largely crystalline HfO₂ with an oxide layer of 75% Mg and 25% Pr", "family": "dipole layers between amorphous silica and largely crystalline hafnia", "design": {"dopant": "Mg", "codopant": "Pr", "share": 25}, "added_cations_1e14_per_cm2": {"Mg": 5.44, "Pr": 1.81}, "method": "Learned potentials made this structure. NEP89 quenched the two films, and PET-MAD relaxed them, and then, with every mass set to 25 u, melted the middle of the stack at 5000 K, held it at 3200 K for 4.5 ps, cooled it to 1400 K in 9 ps and then to 100 K, and relaxed it. r²SCAN in our DFT code at 500 eV (PAW, Γ point, dipole correction) then relaxed it for up to 12 steps, towards 0.12 eV/Å. Atoms tagged 0 stayed where the potentials put them, and those tagged 2 moved as one body. The undoped stacks' and crystalline oxides' values were calculated beforehand in our DFT code, with the same PAW files. A threshold shift is the vacuum step of a blank, which is the same stack with a layer of HfO₂, less this stack's. The learned potential is poor for open 4f shells, so it melted La in place of Pr, and only the DFT relaxation tells the two apart. There Pr is trivalent, with its 4f electrons held in the core, so their levels are left out of the gap.", "check_against_measurements": "This method missed its check: for six elements, differences between mean shifts were 0.32 V off, where 0.25 was allowed and predicting no change gives 0.44. That supports a large change's direction, and not its size. The other quantities are unchecked. No measured shift was compared for Pr.", "limits": "There is no silicon channel, gate metal or fixed charge, and the layer was put at the interface by hand. The potentials have no explicit long-range electrostatics. PET-MAD's energies favour large dipoles more than r²SCAN's do, so it probably exaggerates differences between layers. The slab's free faces can set its gap. The melt's height is fixed by an assumed volume for each oxide, which the added thickness mostly repeats.", "note": "This is one small glass. Its step scatters from glass to glass by 0.6 to 1.2 V, depending on the layer, so only the mean of many is a prediction. A state's shares are as our DFT code divides it among the atoms, and another division would give other shares.", "caution": "Some of these results are doubtful; see the notes after them.", "zero_of_the_shifts": "The blank only adds HfO₂ to HfO₂, which should shift nothing, yet its vacuum step lies 0.26 ± 0.05 V from that of the stack with no layer, for an unknown cause. So the zero of these shifts is unsure by about that much, and those from the blank were mostly more negative than the measured ones.", "threshold_shift_of_all_cells_V": {"mean": -0.412, "standard_error": 0.072, "cells": 128, "mean_from_the_stack_with_no_layer": -0.147}, "r2SCAN": {"vacuum_step_hafnia_less_silica_eV": -0.539, "slab_gap_eV": 3.698, "highest_filled_state_shares": {"Si": 0.0, "O": 0.94, "Hf": 0.06, "Pr": 0.0, "Mg": 0.0}, "lowest_empty_state_shares": {"Si": 0.0, "O": 0.49, "Hf": 0.51, "Pr": 0.0, "Mg": 0.0}, "threshold_shift_V": -0.621, "largest_force_left_eV_per_angstrom": 0.097, "dopants": {"Mg": {"effective_coordination_number": 4.74, "oxygen_bond_angstrom": 2.059, "share_of_its_oxygens_on_Si": 0.48, "share_of_its_oxygens_on_Hf": 0.67}, "Pr": {"effective_coordination_number": 6.83, "oxygen_bond_angstrom": 2.495, "share_of_its_oxygens_on_Si": 0.54, "share_of_its_oxygens_on_Hf": 0.62}}, "Si_O_Si_bridges": 40, "oxygens_on_one_Si": 16, "O_O_bonds": 0}, "structure_from_the_learned_potentials": {"cell_angstrom": [10.5, 10.5, 29.0], "elements": "Si Si O O Si O Si O Si Si O O O O O O Si O O Si O O Si O O O O O Si O O O O Si O O Si Si O O Si O Si Si O O Si Si O O O O O O Si O O O O O O O Si O O Si O Si Si O O Si O O O O O O Hf O Hf O O O Hf O O O O O O O Hf O O Hf O O O Hf O Hf Hf Hf Hf O Hf O Hf Hf O Hf O O O O O Hf O O Hf Hf O O Hf Hf O O O O O O O O O Hf Hf O O O Hf O Hf Hf O O O Pr O O Mg Mg Mg O Mg Pr Mg Mg O O O", "tags": "01010000111000011101111001001111111001100001110001010110001110011110111022211112211121111122122211112122122121122121211221212111121112221121111211111111111111111", "positions_angstrom": [[4.026, 0.804, 6.396], [7.804, 3.329, 12.578], [7.85, 9.579, 5.55], [7.875, 5.549, 9.99], [6.425, 9.243, 6.308], [7.815, 1.216, 8.764], [9.622, 6.257, 6.226], [5.628, 2.714, 9.044], [5.505, 7.899, 11.735], [2.584, 2.394, 11.039], [3.478, 4.369, 14.245], [0.784, 2.546, 5.706], [5.471, 4.987, 5.757], [0.204, 5.222, 5.525], [9.85, 6.064, 7.844], [6.11, 7.561, 10.24], [6.749, 1.873, 9.894], [2.145, 9.53, 9.383], [6.724, 6.075, 7.818], [6.513, 6.192, 9.437], [10.378, 4.921, 10.202], [3.502, 3.641, 10.452], [2.603, 3.26, 15.076], [9.876, 7.841, 5.879], [8.093, 5.905, 5.716], [4.591, 9.324, 11.774], [2.8, 4.302, 5.645], [1.184, 4.244, 7.718], [9.092, 5.586, 11.016], [5.984, 0.694, 10.697], [1.592, 6.532, 9.102], [1.882, 1.776, 9.724], [5.368, 0.855, 13.384], [4.636, 3.952, 9.326], [5.351, 5.216, 9.975], [3.598, 0.368, 7.93], [8.024, 10.09, 8.674], [1.532, 8.063, 9.869], [4.463, 6.866, 12.364], [4.524, 2.376, 6.24], [1.084, 0.961, 6.009], [5.212, 10.276, 5.924], [9.383, 9.387, 6.12], [9.396, 8.645, 10.964], [8.726, 2.179, 13.276], [3.547, 1.243, 11.607], [1.238, 4.073, 6.106], [2.177, 0.593, 8.719], [4.113, 4.438, 7.897], [6.737, 8.169, 12.77], [6.049, 7.687, 5.91], [2.042, 7.733, 11.364], [2.629, 0.649, 5.528], [8.207, 9.426, 10.154], [6.529, 8.41, 14.386], [6.734, 9.429, 7.91], [9.28, 9.691, 7.725], [1.032, 0.646, 7.596], [7.316, 2.836, 11.084], [1.562, 3.114, 11.996], [10.217, 8.132, 14.212], [10.432, 10.447, 5.427], [4.257, 4.004, 6.34], [7.323, 9.793, 14.757], [6.8, 3.957, 13.675], [0.114, 9.564, 13.618], [10.456, 8.391, 9.799], [0.467, 5.274, 8.738], [4.927, 0.436, 11.904], [9.18, 7.112, 11.549], [9.91, 9.632, 12.142], [6.55, 6.152, 6.223], [5.633, 9.75, 22.761], [8.098, 8.331, 21.418], [3.083, 9.874, 22.874], [1.245, 2.463, 14.667], [3.943, 5.24, 18.134], [0.259, 0.987, 20.789], [2.013, 4.839, 18.272], [0.106, 9.902, 22.917], [9.934, 1.328, 22.564], [1.446, 6.692, 16.824], [0.406, 8.239, 20.949], [1.673, 10.162, 19.114], [9.702, 4.665, 22.431], [2.043, 3.952, 16.459], [1.381, 6.582, 19.21], [8.714, 6.34, 19.582], [9.681, 2.351, 18.833], [0.259, 4.539, 20.732], [3.194, 6.532, 22.802], [8.123, 4.479, 21.247], [6.759, 1.17, 17.976], [0.698, 2.99, 22.711], [8.567, 6.357, 22.892], [6.854, 9.936, 21.191], [7.094, 10.09, 19.195], [3.765, 2.119, 15.227], [5.608, 4.998, 20.608], [0.575, 6.585, 14.989], [5.662, 1.275, 20.955], [4.887, 0.281, 15.384], [4.338, 8.214, 22.312], [2.027, 2.986, 21.185], [8.282, 1.094, 15.09], [2.85, 8.241, 20.898], [1.739, 9.937, 21.268], [2.427, 7.055, 14.222], [4.39, 1.028, 22.565], [8.851, 4.101, 19.255], [3.156, 0.06, 16.5], [9.76, 8.006, 22.469], [0.507, 6.417, 22.773], [5.636, 8.141, 20.547], [2.928, 4.779, 20.957], [8.809, 3.317, 15.74], [5.915, 1.718, 23.573], [5.595, 4.142, 18.355], [10.26, 8.817, 18.037], [8.785, 2.937, 23.273], [7.064, 6.306, 21.374], [10.264, 0.42, 18.538], [8.173, 0.847, 21.843], [2.198, 2.94, 19.087], [4.457, 4.915, 22.466], [9.953, 6.844, 18.11], [4.18, 10.338, 19.224], [6.407, 1.695, 15.816], [7.12, 2.854, 19.132], [3.614, 2.992, 22.636], [4.829, 2.267, 18.045], [0.953, 1.242, 17.193], [7.5, 4.93, 17.832], [5.686, 6.744, 22.749], [2.868, 1.123, 21.044], [1.821, 6.441, 21.204], [7.695, 5.023, 15.818], [3.878, 7.897, 17.663], [6.146, 4.27, 23.253], [8.589, 0.757, 17.099], [2.989, 1.116, 18.258], [9.266, 6.322, 16.202], [5.22, 8.911, 18.627], [6.975, 2.784, 22.333], [10.074, 0.212, 14.664], [0.606, 5.088, 13.743], [8.904, 4.526, 12.236], [4.138, 6.522, 15.762], [4.902, 8.813, 14.647], [10.39, 4.697, 17.992], [5.323, 3.242, 14.722], [1.532, 0.595, 15.328], [1.975, 8.304, 18.177], [5.789, 10.045, 17.048], [3.001, 8.516, 12.949], [2.513, 5.493, 12.27], [0.017, 3.025, 16.79], [0.066, 3.244, 13.287], [1.719, 9.867, 13.682], [6.676, 6.985, 15.194], [5.696, 4.52, 16.228]]}, "structure_after_r2SCAN": {"cell_angstrom": [10.5, 10.5, 29.0], "elements": "Si Si O O Si O Si O Si Si O O O O O O Si O O Si O O Si O O O O O Si O O O O Si O O Si Si O O Si O Si Si O O Si Si O O O O O O Si O O O O O O O Si O O Si O Si Si O O Si O O O O O O Hf O Hf O O O Hf O O O O O O O Hf O O Hf O O O Hf O Hf Hf Hf Hf O Hf O Hf Hf O Hf O O O O O Hf O O Hf Hf O O Hf Hf O O O O O O O O O Hf Hf O O O Hf O Hf Hf O O O Pr O O Mg Mg Mg O Mg Pr Mg Mg O O O", "tags": "01010000111000011101111001001111111001100001110001010110001110011110111022211112211121111122122211112122122121122121211221212111121112221121111211111111111111111", "positions_angstrom": [[4.026, 0.804, 6.396], [7.897, 3.285, 12.48], [7.85, 9.579, 5.55], [7.921, 5.576, 9.986], [6.425, 9.243, 6.308], [7.815, 1.216, 8.764], [9.622, 6.257, 6.226], [5.628, 2.714, 9.044], [5.558, 7.886, 11.621], [2.625, 2.393, 10.995], [3.625, 4.261, 14.043], [0.784, 2.546, 5.706], [5.471, 4.987, 5.757], [0.204, 5.222, 5.525], [9.85, 6.064, 7.844], [6.128, 7.592, 10.115], [6.759, 1.874, 9.857], [2.128, 9.535, 9.383], [6.724, 6.075, 7.818], [6.553, 6.19, 9.42], [10.418, 4.936, 10.21], [3.542, 3.653, 10.44], [2.749, 3.184, 14.908], [9.876, 7.841, 5.879], [8.093, 5.905, 5.716], [4.63, 9.296, 11.667], [2.8, 4.302, 5.645], [1.184, 4.244, 7.718], [9.135, 5.605, 11.015], [6.014, 0.672, 10.625], [1.624, 6.511, 9.044], [1.91, 1.807, 9.68], [5.46, 0.8, 13.273], [4.67, 3.969, 9.317], [5.408, 5.206, 9.977], [3.598, 0.368, 7.93], [8.024, 10.09, 8.674], [1.548, 8.032, 9.82], [4.542, 6.836, 12.248], [4.524, 2.376, 6.24], [1.084, 0.961, 6.009], [5.212, 10.276, 5.924], [9.383, 9.387, 6.12], [9.451, 8.634, 10.909], [8.825, 2.107, 13.104], [3.586, 1.233, 11.546], [1.238, 4.073, 6.106], [2.177, 0.593, 8.719], [4.113, 4.438, 7.897], [6.832, 8.136, 12.598], [6.049, 7.687, 5.91], [2.053, 7.679, 11.306], [2.629, 0.649, 5.528], [8.241, 9.422, 10.143], [6.678, 8.334, 14.221], [6.734, 9.429, 7.91], [9.28, 9.691, 7.725], [1.032, 0.646, 7.596], [7.363, 2.846, 11.002], [1.597, 3.116, 11.929], [10.387, 8.113, 14.066], [10.432, 10.447, 5.427], [4.257, 4.004, 6.34], [7.492, 9.704, 14.576], [6.893, 3.886, 13.575], [0.284, 9.54, 13.475], [10.463, 8.313, 9.717], [0.467, 5.274, 8.738], [4.956, 0.402, 11.814], [9.238, 7.123, 11.552], [10.052, 9.644, 12.018], [6.55, 6.152, 6.223], [5.9, 9.646, 22.526], [8.366, 8.227, 21.183], [3.35, 9.77, 22.639], [1.385, 2.399, 14.515], [4.131, 5.149, 17.899], [0.519, 0.904, 20.552], [2.211, 4.751, 18.086], [0.373, 9.798, 22.682], [10.202, 1.224, 22.329], [1.648, 6.635, 16.63], [0.666, 8.136, 20.717], [1.901, 10.052, 18.894], [9.969, 4.561, 22.196], [2.204, 3.919, 16.259], [1.608, 6.508, 18.994], [8.903, 6.259, 19.369], [9.886, 2.276, 18.621], [0.54, 4.454, 20.505], [3.462, 6.428, 22.567], [8.39, 4.375, 21.012], [6.972, 1.076, 17.799], [0.965, 2.886, 22.476], [8.835, 6.253, 22.657], [7.122, 9.832, 20.956], [7.351, 9.98, 18.968], [3.883, 2.029, 15.136], [5.861, 4.891, 20.365], [0.72, 6.549, 14.844], [5.93, 1.171, 20.72], [5.045, 0.173, 15.248], [4.605, 8.11, 22.077], [2.295, 2.882, 20.95], [8.44, 1.008, 14.915], [3.118, 8.137, 20.663], [2.006, 9.833, 21.033], [2.569, 6.971, 14.074], [4.657, 0.924, 22.33], [9.051, 4.023, 19.016], [3.332, -0.094, 16.336], [10.027, 7.902, 22.234], [0.775, 6.313, 22.538], [5.894, 8.04, 20.327], [3.195, 4.675, 20.722], [9.021, 3.278, 15.513], [6.182, 1.614, 23.338], [5.781, 4.051, 18.142], [10.461, 8.755, 17.812], [9.052, 2.833, 23.038], [7.331, 6.202, 21.14], [10.492, 0.342, 18.335], [8.441, 0.743, 21.608], [2.424, 2.837, 18.865], [4.724, 4.811, 22.231], [10.176, 6.791, 17.929], [4.423, 10.197, 19.012], [6.581, 1.613, 15.641], [7.334, 2.776, 18.896], [3.881, 2.888, 22.4], [5.033, 2.155, 17.849], [1.182, 1.176, 17.014], [7.675, 4.857, 17.627], [5.953, 6.64, 22.514], [3.135, 1.019, 20.808], [2.088, 6.337, 20.969], [7.869, 4.964, 15.625], [4.138, 7.789, 17.43], [6.413, 4.166, 23.018], [8.797, 0.7, 16.9], [3.219, 1.009, 18.08], [9.431, 6.269, 16.042], [5.473, 8.785, 18.405], [7.242, 2.68, 22.098], [10.256, 0.185, 14.518], [0.695, 5.063, 13.605], [8.959, 4.519, 12.205], [4.326, 6.409, 15.558], [5.061, 8.717, 14.509], [10.591, 4.636, 17.777], [5.458, 3.125, 14.611], [1.731, 0.537, 15.167], [2.233, 8.226, 17.91], [6.017, 9.953, 16.854], [3.106, 8.432, 12.834], [2.572, 5.446, 12.166], [0.208, 2.948, 16.6], [0.129, 3.215, 13.236], [1.889, 9.826, 13.53], [6.835, 6.9, 15.001], [5.865, 4.448, 16.042]]}, "notes_on_the_results": {"known_limit": "Where our DFT code holds a lanthanide's 4f shell in the core, it uses pslibrary's PAW files with an added f projector. That projector was set by agreement with VASP, so a repeat in VASP isn't wholly independent. "}, "run_times": ["melt and quench of 2 cells with the learned potential PET-MAD, 64 runs (161 atoms): 2,188 to 4,863 s each on 4 vCPUs (AMD EPYC, Intel Xeon).", "r²SCAN relaxation in our DFT code, 128 runs (161 atoms): 121 to 919 s each on 16 vCPUs (AMD EPYC, Intel Xeon).", "HSE06 single point in our DFT code, 4 runs (161 atoms): 596 to 662 s each on 16 vCPUs (AMD EPYC)."]}